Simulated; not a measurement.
{"material": "P6₃/mmc Be(0001) on Fm-3m Pd(111)", "family": "joints between two conductors", "design": {"substrate": "Pd", "film": "Be", "fit": 1}, "method": "One abrupt interface between two stoichiometric slabs in vacuum, at 0 K, with the film strained to the substrate. Indices are on the axes of each space group's standard setting. Each crystal was relaxed beforehand in r²SCAN+rVV10 in VASP. The learned potential PET-MAD ranked its faces and endings, and with D3 chose the arrangement, and but for magnetic metals and some other magnets set the film's thinning and inner displacements and each slab's far face, which DFT holds as they are. r²SCAN+rVV10 in our DFT code (PAW, 480 eV, dipole correction) relaxed up to 6 Å on each side of the interface, and the same atoms of each slab alone, for up to three pairs of endings. The values are those of the pair with the highest work of separation less the cost of its two cuts, which is the potential's less what the bare slabs gain in DFT.", "check_against_measurements": {"summary": "The works were compared with published values for 30 pairs. The 6 pairs of solid elements, whose values rest on estimated surface energies, were 0.27 J/m² off (root mean square), but the 24 of a metal on a carbide, nitride or boride, mostly measured as liquid drops and then raised by 28% (the median by which the solid metals' calculated surface energies exceed their liquids' measured surface tensions), were 1.3 J/m² too high on average, and their differences hardly beat predicting none (1.15 against 1.26 J/m²). The work functions of 41 faces, nearly all of elements, were 0.31 eV off, and 0.11 eV too low on average. Works between other compounds, and the distance, are unchecked. About a fifth of the library was added after this comparison: most of its magnets, ordered alloys and semimetals, every crystal of over 24 atoms, and those with Pr, Nd or a noble gas.", "properties": {"work of separation": {"bar": "missed, with an error in a change of 1.18 J/m², against a bar of 0.45 and 1.44 for predicting no change", "least_change_taken_as_resolved": "1.45 J/m²"}, "contact potential": {"bar": "missed, with an error in a change of 0.41 eV, against a bar of 0.30 and 0.82 for predicting no change", "least_change_taken_as_resolved": "0.45 eV"}}}, "warnings": ["Nothing tests how far the two crystals would react in time, or whether this interface could be grown. Other faces, endings or oxygen contents can give very different values."], "substrate": {"formula": "Pd", "space_group": "Fm-3m", "lattice_lengths_A": [3.897, 3.897, 3.897], "face": "(111)", "cells_in_the_ending": 1, "outer_planes_before_relaxing": "Pd, Pd at 2.3 Å", "bare_work_function_eV": 5.34}, "film": {"formula": "Be", "space_group": "P6_3/mmc", "lattice_lengths_A": [2.261, 2.261, 3.574], "face": "(0001)", "cells_in_the_ending": 1, "outer_planes_before_relaxing": "Be, Be at 1.8 Å", "note": "The lattice lengths are the unstrained crystal's, and the bare levels the strained film's.", "bare_work_function_eV": 5.41}, "fit": "13 cells of Be(0001) on 9 of Pd(111), with [2-750] along [10-1], in 59.2 Å² and 132 atoms; the film is strained by +1.4% and +1.4% in the plane and +0.1% along its normal", "values": {"work_of_separation_J_per_m2": 4.69, "shortest_distance_across_A": 2.14, "contact_potential_eV": 0.07}, "standard_errors": {}, "definitions": {"work_of_separation_J_per_m2": "The energy to part the interface into two relaxed slabs, with the film still strained.", "shortest_distance_across_A": "The shortest distance between an atom of the substrate and one of the film.", "contact_potential_eV": "The film's work function less the substrate's, on the bare faces that join."}, "search": ["the learned potential PET-MAD, with D3's dispersion, relaxed 32 placings, and has a work of separation of 4.86 J/m² for this one", "Be ends, before relaxing and in one cell of its face, in Be, Be at 1.8 Å"], "other_endings": [], "bonding": "shortest distance across 2.14 Å (Be–Pd, the film's atom first); contacts within 1.17 times their covalent radii and 0.7 Å of both atoms' shortest: Be–Pd 45.6 per nm² at 2.14–2.65 Å", "structure": {"cell_A": [[8.267, 0.0, 0.0], [-4.134, 7.16, 0.0], [0.0, 0.0, 35.84]], "symbols": "Pd Pd Pd Pd Pd Pd Pd Pd Pd Pd Pd Pd Pd Pd Pd Pd Pd Pd Pd Pd Pd Pd Pd Pd Pd Pd Pd Pd Pd Pd Pd Pd Pd Pd Pd Pd Pd Pd Pd Pd Pd Pd Pd Pd Pd Pd Pd Pd Pd Pd Pd Pd Pd Pd Be Be Be Be Be Be Be Be Be Be Be Be Be Be Be Be Be Be Be Be Be Be Be Be Be Be Be Be Be Be Be Be Be Be Be Be Be Be Be Be Be Be Be Be Be Be Be Be Be Be Be Be Be Be Be Be Be Be Be Be Be Be Be Be Be Be Be Be Be Be Be Be Be Be Be Be Be Be", "substrate_atoms": 54, "positions_from_the_learned_potential_A": [[1.38, 0.8, 6.87], [0.0, 1.59, 9.12], [-1.38, 2.39, 11.35], [1.38, 0.8, 13.58], [0.01, 1.57, 15.85], [4.1, 7.07, 18.15], [0.0, 3.18, 6.87], [-1.38, 3.97, 9.12], [5.51, 4.77, 11.35], [-0.0, 3.17, 13.58], [-1.37, 3.97, 15.83], [-1.29, 2.4, 18.15], [-1.38, 5.57, 6.87], [-2.75, 6.36, 9.12], [-4.13, 7.16, 11.35], [-1.38, 5.57, 13.58], [-2.76, 6.36, 15.83], [-2.72, 4.74, 18.12], [4.14, 0.8, 6.87], [2.76, 1.59, 9.12], [1.38, 2.39, 11.35], [4.14, 0.8, 13.58], [2.78, 1.58, 15.82], [-1.41, 7.15, 18.11], [2.76, 3.18, 6.87], [1.38, 3.97, 9.12], [0.0, 4.77, 11.35], [2.76, 3.18, 13.57], [1.37, 3.96, 15.81], [1.43, 2.35, 18.1], [1.38, 5.57, 6.87], [0.0, 6.36, 9.12], [-1.38, 7.16, 11.35], [1.38, 5.57, 13.58], [-0.0, 6.36, 15.82], [0.03, 4.8, 18.12], [6.89, 0.8, 6.87], [5.51, 1.59, 9.12], [4.13, 2.39, 11.35], [6.89, 0.8, 13.59], [5.53, 1.6, 15.84], [5.46, 0.06, 18.15], [5.51, 3.18, 6.87], [4.13, 3.97, 9.12], [2.76, 4.77, 11.35], [5.51, 3.18, 13.58], [4.13, 3.99, 15.81], [4.15, 2.43, 18.1], [4.14, 5.57, 6.87], [2.76, 6.36, 9.12], [1.38, 7.16, 11.35], [4.13, 5.57, 13.58], [2.74, 6.37, 15.84], [2.72, 4.75, 18.1], [1.53, 3.54, 28.97], [1.21, 4.83, 27.15], [1.53, 3.55, 25.36], [1.21, 4.83, 23.58], [1.54, 3.55, 21.8], [1.32, 4.85, 19.96], [-0.06, 5.2, 28.97], [-0.38, 6.48, 27.15], [-0.06, 5.2, 25.36], [-0.38, 6.48, 23.58], [-0.06, 5.18, 21.77], [-0.28, 6.44, 19.89], [-0.69, 2.99, 28.97], [-1.01, 4.28, 27.15], [-0.69, 3.0, 25.36], [-1.02, 4.29, 23.58], [-0.71, 3.01, 21.83], [-1.12, 4.22, 19.91], [-1.65, 6.85, 28.97], [2.17, 0.98, 27.15], [-1.65, 6.85, 25.36], [2.18, 0.97, 23.58], [-1.62, 6.86, 21.77], [2.12, 1.08, 19.97], [-2.28, 4.65, 28.97], [-2.6, 5.93, 27.15], [-2.28, 4.65, 25.36], [-2.59, 5.94, 23.58], [-2.3, 4.66, 21.77], [-2.6, 6.05, 19.9], [5.35, 2.44, 28.97], [5.03, 3.73, 27.15], [5.35, 2.45, 25.36], [5.03, 3.74, 23.58], [5.33, 2.45, 21.84], [4.98, 3.62, 19.97], [0.9, 1.34, 28.97], [0.58, 2.63, 27.15], [0.9, 1.34, 25.36], [0.58, 2.64, 23.59], [0.92, 1.37, 21.83], [0.49, 2.69, 20.03], [4.39, 6.3, 28.97], [-0.06, 0.43, 27.15], [4.4, 6.3, 25.36], [-0.04, 0.43, 23.6], [4.42, 6.31, 21.82], [-0.07, 0.53, 20.17], [3.76, 4.09, 28.97], [3.44, 5.38, 27.15], [3.76, 4.1, 25.36], [3.45, 5.38, 23.59], [3.76, 4.1, 21.8], [3.54, 5.44, 20.0], [3.12, 1.89, 28.97], [2.8, 3.18, 27.15], [3.12, 1.89, 25.36], [2.81, 3.18, 23.58], [3.13, 1.9, 21.8], [2.8, 3.19, 19.9], [6.94, 0.79, 28.97], [6.62, 2.08, 27.15], [6.94, 0.79, 25.36], [6.62, 2.09, 23.6], [6.94, 0.79, 21.88], [6.56, 2.01, 20.19], [2.17, 5.75, 28.97], [1.85, 7.04, 27.15], [2.17, 5.75, 25.36], [1.85, 7.03, 23.6], [2.18, 5.73, 21.83], [1.97, 7.02, 20.16], [4.71, 0.24, 28.97], [4.39, 1.53, 27.15], [4.71, 0.24, 25.36], [4.39, 1.52, 23.59], [4.72, 0.22, 21.82], [4.41, 1.43, 20.02]], "relaxed_positions_A": [[1.38, 0.8, 6.87], [0.0, 1.59, 9.12], [-1.38, 2.39, 11.35], [1.37, 0.8, 13.59], [0.0, 1.57, 15.85], [4.11, 7.09, 18.15], [0.0, 3.18, 6.87], [-1.38, 3.97, 9.12], [5.51, 4.77, 11.35], [-0.01, 3.18, 13.59], [-1.38, 3.98, 15.84], [-1.31, 2.4, 18.15], [-1.38, 5.57, 6.87], [-2.75, 6.36, 9.12], [-4.13, 7.16, 11.35], [-1.39, 5.58, 13.58], [-2.76, 6.36, 15.84], [-2.73, 4.74, 18.13], [4.14, 0.8, 6.87], [2.76, 1.59, 9.12], [1.38, 2.39, 11.35], [4.13, 0.8, 13.59], [2.77, 1.58, 15.83], [-1.41, 7.15, 18.13], [2.76, 3.18, 6.87], [1.38, 3.97, 9.12], [0.0, 4.77, 11.35], [2.74, 3.19, 13.58], [1.37, 3.96, 15.83], [1.42, 2.36, 18.11], [1.38, 5.57, 6.87], [0.0, 6.36, 9.12], [-1.38, 7.16, 11.35], [1.37, 5.57, 13.59], [-0.0, 6.37, 15.83], [0.02, 4.79, 18.12], [6.89, 0.8, 6.87], [5.51, 1.59, 9.12], [4.13, 2.39, 11.35], [6.88, 0.8, 13.59], [5.52, 1.6, 15.85], [5.46, 0.05, 18.15], [5.51, 3.18, 6.87], [4.13, 3.97, 9.12], [2.76, 4.77, 11.35], [5.5, 3.19, 13.59], [4.13, 3.99, 15.83], [4.15, 2.43, 18.12], [4.14, 5.57, 6.87], [2.76, 6.36, 9.12], [1.38, 7.16, 11.35], [4.12, 5.58, 13.59], [2.73, 6.37, 15.85], [2.72, 4.76, 18.11], [1.53, 3.56, 29.05], [1.21, 4.85, 27.22], [1.53, 3.56, 25.44], [1.21, 4.85, 23.64], [1.54, 3.57, 21.84], [1.3, 4.84, 20.01], [-0.06, 5.21, 29.05], [-0.38, 6.5, 27.22], [-0.06, 5.22, 25.44], [-0.37, 6.5, 23.64], [-0.06, 5.19, 21.82], [-0.29, 6.43, 19.96], [-0.7, 3.01, 29.05], [-1.02, 4.3, 27.22], [-0.7, 3.01, 25.44], [-1.02, 4.31, 23.64], [-0.71, 3.03, 21.87], [-1.11, 4.22, 19.97], [-1.65, 6.87, 29.05], [2.16, 1.0, 27.22], [-1.65, 6.87, 25.44], [2.18, 1.0, 23.64], [-1.62, 6.87, 21.82], [2.1, 1.07, 20.02], [-2.29, 4.66, 29.05], [-2.61, 5.95, 27.22], [-2.29, 4.67, 25.44], [-2.59, 5.96, 23.64], [-2.3, 4.68, 21.82], [-2.59, 6.04, 19.96], [5.34, 2.46, 29.05], [5.03, 3.75, 27.22], [5.35, 2.46, 25.44], [5.03, 3.76, 23.64], [5.33, 2.46, 21.88], [4.98, 3.62, 20.01], [0.89, 1.36, 29.05], [0.57, 2.65, 27.22], [0.89, 1.36, 25.44], [0.58, 2.66, 23.65], [0.92, 1.38, 21.88], [0.49, 2.68, 20.08], [4.39, 6.32, 29.05], [-0.06, 0.44, 27.22], [4.39, 6.32, 25.44], [-0.04, 0.45, 23.66], [4.42, 6.32, 21.87], [-0.07, 0.51, 20.21], [3.75, 4.11, 29.05], [3.44, 5.4, 27.22], [3.76, 4.12, 25.44], [3.45, 5.4, 23.65], [3.76, 4.11, 21.84], [3.54, 5.43, 20.05], [3.12, 1.91, 29.05], [2.8, 3.2, 27.22], [3.12, 1.91, 25.44], [2.8, 3.2, 23.63], [3.13, 1.92, 21.83], [2.78, 3.18, 19.95], [6.93, 0.81, 29.05], [6.62, 2.1, 27.22], [6.94, 0.81, 25.44], [6.62, 2.1, 23.66], [6.94, 0.8, 21.93], [6.56, 2.01, 20.22], [2.16, 5.76, 29.05], [1.85, 7.05, 27.22], [2.17, 5.77, 25.44], [1.85, 7.05, 23.66], [2.18, 5.73, 21.88], [1.94, 7.02, 20.19], [4.71, 0.26, 29.05], [4.39, 1.55, 27.22], [4.71, 0.26, 25.44], [4.39, 1.54, 23.65], [4.72, 0.23, 21.87], [4.38, 1.42, 20.07]], "largest_force_eV_per_A": 0.015}, "run_times": ["structure search with the learned potential PET-MAD and D3 (132 atoms): 116 s on 16 vCPUs (Intel Xeon).", "r²SCAN+rVV10 relaxation of a slab in our DFT code, 3 runs (54 to 132 atoms): 36 to 213 s each on 16 vCPUs (Intel Xeon).", "r²SCAN+rVV10 single point of a slab in our DFT code, 3 runs (54 to 132 atoms): 123 to 527 s each on 16 vCPUs (Intel Xeon)."]}